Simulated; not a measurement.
{"formula": "HfTiMo14", "space_group": "Cmmm", "property": "orbital make-up of the electronic states", "method": {"name": "r²SCAN, with Löwdin's projections of the states", "program": "our DFT code", "known_error": "In our tests on 61 crystals, our DFT code and VASP agreed within 0.05 eV on a centre and 1 point on a share nine times in ten, but another choice of orbitals often changes a share by 10 to 60% of itself, and typically moves a centre by 0.1 eV, or by 0.3 for an early metal's d and 0.7 for a metal's p."}, "notes": ["Our DFT code projects the states on free atoms' orbitals, made orthogonal by Löwdin's method, and our own script averages over energy, so counts and shares are approximate.", "A shell's centre is the mean energy of the middle 80% of its filled states, over all its element's atoms, and its marks are the means around their 10% and 90% points. Its count includes its share of the bonds, so a formally empty shell has one too.", "Energies are from the Fermi level, and states are counted down to −17 eV. A shell may have gaps between its marks, so its centre is a mean and needn't be a level. Weight in a distant band can pull a mark far out, and the centre too.", "Densities of states are of both spins, and are converged to about 5%, except beside narrow peaks and in dips. Those at the Fermi level are averaged over about 0.1 eV, so beside a steep edge they take in its tail.", "The rest of the states lies in shells that aren't named, such as most elements' outer s, or in no orbital, as between the atoms. Most metals' empty p shells aren't projected on, so their neighbours' counts and shares take in part of that weight.", "These states are calculated without spin–orbit coupling, which would split Hf 5d."], "values": {"filled_shells": {"Hf 5d": {"electrons_per_atom": 3.1, "centre_eV": -2.2, "lower_mark_eV": -4.1, "upper_mark_eV": -0.6}, "Ti 3d": {"electrons_per_atom": 2.8, "centre_eV": -1.65, "lower_mark_eV": -3.7, "upper_mark_eV": -0.5}, "Mo 4d": {"electrons_per_atom": 5.2, "centre_eV": -2.63, "lower_mark_eV": -4.4, "upper_mark_eV": -0.9}}, "states_at_the_fermi_level_per_eV_per_atom": 0.49, "mean_states_per_eV_per_atom_in_ranges_from_the_fermi_level": {"−1.5 to 0 eV": 0.92, "−0.3 to 0 eV": 0.47, "0 to 0.3 eV": 0.56, "0 to 1.5 eV": 0.78}, "shares_at_the_fermi_level_percent": {"Mo 4d": 75, "Ti 3d": 5, "Hf 5d": 3, "the rest": 17}, "states_at_the_fermi_level_per_eV_per_atom_of_its_element": {"Hf 5d": 0.27, "Ti 3d": 0.4, "Mo 4d": 0.41}}, "structure": {"cell": {"a": 6.329, "b": 8.971, "c": 8.96}, "sites": [["Hf", "2a", 0, 0, 0], ["Ti", "2b", 0.5, 0, 0], ["Mo", "2c", 0.5, 0, 0.5], ["Mo", "2d", 0, 0, 0.5], ["Mo", "4e", 0.25, 0.25, 0], ["Mo", "4f", 0.25, 0.25, 0.5], ["Mo", "8n", 0, 0.2511, 0.2504], ["Mo", "8o", 0.2522, 0, 0.2579]], "relaxed_in": "r²SCAN", "starting_structure": "a calculated one from the Alexandria database"}, "ground_state": {"method": "r²SCAN", "program": "our DFT code", "energy_above_hull_meV_per_atom": 31, "magnetic_order": "none"}, "notes_on_the_results": {"notes": ["Within 1.5 eV of the Fermi level the density of states, per eV and atom and averaged over about 0.1 eV, is highest (1.59) at the lower end of that range. Within 1.5 eV of the Fermi level it is lowest (0.45) at −0.05 eV."]}, "run_times": {"this_property": ["Our DFT code, r²SCAN single point with density of states (16 atoms, 196 k-points, 1,352-point k-mesh for the density of states): 95 s on 16 vCPUs (Intel Xeon)."]}}